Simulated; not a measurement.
{"formula": "Tl3SbSe3", "space_group": "P2_13", "property": "band gap", "method": {"name": "HSE06, without phonons or spin–orbit coupling, but for the values that name the coupling", "program": "dft", "known_error": "In our tests on 150 semiconductors to which it gave 1 to 4 eV, HSE06 missed the measured gap by 0.3 eV on average, and was up to about 1 eV too narrow in ionic ones."}, "notes": ["HSE06's band edges were sought on its k-mesh, at points where the ground state's bands lie at or near their edges, and where its own levels pointed to a narrower gap. So a place that symmetry doesn't fix is usually taken from those bands, and is only rough.", "The change that spin–orbit coupling makes to the gap is from HSE06 made self-consistent with it.", "HSE06's band edges weren't searched for again with the coupling, so its gap with that may really be narrower.", "In our tests on 16 gaps under 4 eV, HSE06 with the coupling was 0.2 eV narrower than measured on average, and it can be 1 eV narrower in an ionic crystal.", "Coordinates of k are in the reciprocal axes of the conventional cell."], "caution": "The crystal's structure or ground state is in some doubt; see the notes after the results.", "values": {"band_gap_eV": 1.51, "gap_type": "indirect", "valence_top_at": "near k = (0.45, 0.42, 0.44)", "conduction_bottom_at": "near k = (0.41, 0.02, 0.02)", "least_direct_gap_eV": 1.69, "least_direct_gap_at": "near k = (0.43, 0, 0)", "band_gap_with_spin_orbit_eV": 1.38, "least_direct_gap_with_spin_orbit_eV": 1.55}, "structure": {"cell": {"a": 9.45}, "sites": [["Tl", "4a", 0.0505, 0.0505, 0.0505], ["Tl", "4a", 0.5905, 0.5905, 0.5905], ["Tl", "4a", 0.8052, 0.8052, 0.8052], ["Sb", "4a", 0.3021, 0.3021, 0.3021], ["Se", "12b", 0.0529, 0.2368, 0.3962]], "relaxed_in": "r²SCAN+rVV10", "starting_structure": "a calculated one from the Materials Project"}, "ground_state": {"method": "r²SCAN+rVV10", "program": "dft", "energy_above_hull_meV_per_atom": 0, "band_gap_eV": 1.24, "band_gap_with_spin_orbit_eV": 1.12, "magnetic_order": "none"}, "notes_on_the_results": {"notes": ["The remaining notes are on the crystal's structure and ground state.", "Learned potentials relaxed some other structures of this formula and put them higher, and DFT didn't calculate them, so one may still be lower.", "The ground state's band edges weren't searched for again with spin–orbit coupling, so its gap with that may be too wide."]}, "run_times": {"this_property": ["HSE06 single point with band energies (28 atoms, 3×3×3 k-mesh, bands at 6 k-points): 2.4 min on 32 vCPUs (AMD EPYC).", "HSE06 single point with band energies (28 atoms, 4 k-points, bands at 3 k-points): 88 s on 16 vCPUs (AMD EPYC).", "HSE06+SOC single point with band energies (28 atoms, 4 k-points, bands at 3 k-points): 6.0 min on 32 vCPUs (AMD EPYC).", "Together these used 4.8 vCPU-hours."]}}